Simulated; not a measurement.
{"material": "amorphous Tm₀.₇B₀.₃O₁.₅ on 4H-SiC", "family": "amorphous insulators on GaN and silicon carbide", "design": {"channel": "4H-SiC", "host": "Tm", "guest": "B", "share": 0.3, "nitrogen": 0}, "what": "one periodic stack of amorphous Tm₀.₇B₀.₃O₁.₅ and 4H-SiC(0001), with two interfaces", "formula": "Tm28B12C120H24O72Si120", "method": "Quenched from the melt with the learned potential PET-MAD, and partly relaxed in r²SCAN (our DFT code) with the channel's inner planes held. The barriers use this stack's line-up, HSE06 edges for the channel, and dielectric-dependent PBE0 edges for the vibrating glass. The channel is two mirrored halves, whose backs are capped with hydrogen and face each other across a gap.", "check_against_measurements": {"summary": "Barriers for holes were compared with 18 photoemission values from three groups, mostly of simple oxides on GaN. A change of insulator within one group's values was 0.63 eV off, against 1.03 eV for predicting no change, but among the metal oxides alone it was hardly better than predicting no change. Barriers for electrons failed the same check (1.6 eV off, no better than no change), and oxynitrides, the interface's own dipole and the other properties are unchecked.", "properties": {"barrier for holes": {"bar": "missed, with an error in a change of 0.63 eV, where 0.5 was allowed and predicting no change gives 1.03", "least_change_taken_as_resolved": "0.65 eV"}}, "failed": {"barrier for electrons": "an error in a change of 1.63 eV, against a bar of 0.50 and 1.60 for predicting no change"}}, "known_limit": "Against 12 measured cases on GaN and SiC, ten of this method's conduction edges were within about 0.8 eV, as often high as low. MgO's was about 3 eV too low, and that of an oxide of Al and Ti 1.5 eV too high. So a change in the barrier for electrons between insulators was no better than predicting none. Where our DFT code holds a lanthanide's 4f shell in the core, it uses pslibrary's PAW files with an added f projector. That projector was set by agreement with VASP, so a repeat in VASP isn't wholly independent.", "caveats": ["The learned potential treated Tm as Lu. DFT has Tm with its 4f shell in the core, so the edges leave out any 4f levels.", "By our own rule, a cell is partly crystallised if its cations' strongest Bragg peak is over half a perfect crystal's. Glassy ones have 0.15 to 0.4 of it, and some lie between.", "The hybrid's gaps of these glasses can miss those of real films by about 2 eV either way. Silica's is 9.9 eV against a measured 8.9 (Afanas'ev and Stesmans, 2000), and MgO's barriers on GaN are 2.3 eV for holes and 0.1 for electrons, against a measured 1.2 and 2.8 (Supardan and colleagues, 2019)."], "quench_ps": 13.8, "partly_crystallised": false, "strongest_bragg_peak_of_the_cations": 0.243, "barriers_ev": {"electrons": 0.764, "holes": 2.609}, "r2scan_gap_at_one_k_point_ev": 3.05, "largest_force_left_ev_angstrom": 0.086, "structure_from_learned_potential": {"lattice_angstrom": [[9.228, 5.328, 0.0], [-9.228, 5.328, 0.0], [0.0, 0.0, 44.483]], "sites_fractional": [["Si", 0.9981, 0.4943, 0.6175], ["Si", 0.1634, 0.8244, 0.6128], ["Si", 0.0079, 0.0008, 0.6155], ["Si", 0.1635, 0.332, 0.6165], ["Si", 0.3343, 0.6634, 0.6169], ["Si", 0.3375, 0.177, 0.6117], ["Si", 0.5014, 0.4992, 0.6141], ["Si", 0.6674, 0.8352, 0.6196], ["Si", 0.4926, 0.9991, 0.6178], ["Si", 0.6606, 0.3335, 0.6174], ["Si", 0.8367, 0.6697, 0.6188], ["Si", 0.8283, 0.1616, 0.6162], ["C", 0.1663, 0.6591, 0.6015], ["C", 0.3291, 0.0009, 0.6017], ["C", 0.1674, 0.17, 0.6008], ["C", 0.333, 0.4982, 0.602], ["C", 0.5, 0.8344, 0.6036], ["C", 0.5039, 0.3375, 0.5991], ["C", 0.6687, 0.6692, 0.6038], ["C", 0.8349, 0.997, 0.6029], ["C", 0.6612, 0.1657, 0.6033], ["C", 0.8321, 0.4994, 0.6042], ["C", 0.9992, 0.8304, 0.601], ["C", 0.9968, 0.3301, 0.602], ["Si", 0.1665, 0.6645, 0.5593], ["Si", 0.3329, 0.0002, 0.5591], ["Si", 0.1661, 0.1674, 0.5588], ["Si", 0.333, 0.4998, 0.5595], ["Si", 0.5005, 0.8338, 0.5605], ["Si", 0.5013, 0.3344, 0.558], ["Si", 0.6677, 0.6679, 0.5603], ["Si", 0.8331, 0.9989, 0.5601], ["Si", 0.6655, 0.1666, 0.5602], ["Si", 0.8329, 0.4999, 0.5605], ["Si", 0.999, 0.8324, 0.5592], ["Si", 0.9994, 0.3329, 0.5598], ["C", 0.1667, 0.5, 0.5454], ["C", 0.3333, 0.8333, 0.5454], ["C", 0.1667, 1.0, 0.5454], ["C", 0.3333, 0.3333, 0.5454], ["C", 0.5, 0.6667, 0.5454], ["C", 0.5, 0.1667, 0.5454], ["C", 0.6667, 0.5, 0.5454], ["C", 0.8333, 0.8333, 0.5454], ["C", 0.6667, 1.0, 0.5454], ["C", 0.8333, 0.3333, 0.5454], ["C", 0.0, 0.6667, 0.5454], ["C", 0.0, 0.1667, 0.5454], ["Si", 0.1667, 0.5, 0.5029], ["Si", 0.3333, 0.8333, 0.5029], ["Si", 0.1667, 1.0, 0.5029], ["Si", 0.3333, 0.3333, 0.5029], ["Si", 0.5, 0.6667, 0.5029], ["Si", 0.5, 0.1667, 0.5029], ["Si", 0.6667, 0.5, 0.5029], ["Si", 0.8333, 0.8333, 0.5029], ["Si", 0.6667, 1.0, 0.5029], ["Si", 0.8333, 0.3333, 0.5029], ["Si", 0.0, 0.6667, 0.5029], ["Si", 0.0, 0.1667, 0.5029], ["C", 0.1667, 0.6667, 0.4887], ["C", 0.3333, 0.0, 0.4887], ["C", 0.1667, 0.1667, 0.4887], ["C", 0.3333, 0.5, 0.4887], ["C", 0.5, 0.8333, 0.4887], ["C", 0.5, 0.3333, 0.4887], ["C", 0.6667, 0.6667, 0.4887], ["C", 0.8333, 0.0, 0.4887], ["C", 0.6667, 0.1667, 0.4887], ["C", 0.8333, 0.5, 0.4887], ["C", 0.0, 0.8333, 0.4887], ["C", 0.0, 0.3333, 0.4887], ["Si", 0.1667, 0.6667, 0.4462], ["Si", 0.3333, 0.0, 0.4462], ["Si", 0.1667, 0.1667, 0.4462], ["Si", 0.3333, 0.5, 0.4462], ["Si", 0.5, 0.8333, 0.4462], ["Si", 0.5, 0.3333, 0.4462], ["Si", 0.6667, 0.6667, 0.4462], ["Si", 0.8333, 0.0, 0.4462], ["Si", 0.6667, 0.1667, 0.4462], ["Si", 0.8333, 0.5, 0.4462], ["Si", 0.0, 0.8333, 0.4462], ["Si", 0.0, 0.3333, 0.4462], ["C", 1.0, 0.5, 0.4322], ["C", 0.1667, 0.8333, 0.4322], ["C", 0.0, 0.0, 0.4322], ["C", 0.1667, 0.3333, 0.4322], ["C", 0.3333, 0.6667, 0.4322], ["C", 0.3333, 0.1667, 0.4322], ["C", 0.5, 0.5, 0.4322], ["C", 0.6667, 0.8333, 0.4322], ["C", 0.5, 1.0, 0.4322], ["C", 0.6667, 0.3333, 0.4322], ["C", 0.8333, 0.6667, 0.4322], ["C", 0.8333, 0.1667, 0.4322], ["Si", 1.0, 0.5, 0.3896], ["Si", 0.1667, 0.8333, 0.3896], ["Si", 0.0, 0.0, 0.3896], ["Si", 0.1667, 0.3333, 0.3896], ["Si", 0.3333, 0.6667, 0.3896], ["Si", 0.3333, 0.1667, 0.3896], ["Si", 0.5, 0.5, 0.3896], ["Si", 0.6667, 0.8333, 0.3896], ["Si", 0.5, 1.0, 0.3896], ["Si", 0.6667, 0.3333, 0.3896], ["Si", 0.8333, 0.6667, 0.3896], ["Si", 0.8333, 0.1667, 0.3896], ["C", 0.1667, 0.6667, 0.3755], ["C", 0.3333, 0.0, 0.3755], ["C", 0.1667, 0.1667, 0.3755], ["C", 0.3333, 0.5, 0.3755], ["C", 0.5, 0.8333, 0.3755], ["C", 0.5, 0.3333, 0.3755], ["C", 0.6667, 0.6667, 0.3755], ["C", 0.8333, 0.0, 0.3755], ["C", 0.6667, 0.1667, 0.3755], ["C", 0.8333, 0.5, 0.3755], ["C", 0.0, 0.8333, 0.3755], ["C", 0.0, 0.3333, 0.3755], ["H", 0.1667, 0.6667, 0.3514], ["H", 0.3333, 0.0, 0.3514], ["H", 0.1667, 0.1667, 0.3514], ["H", 0.3333, 0.5, 0.3514], ["H", 0.5, 0.8333, 0.3514], ["H", 0.5, 0.3333, 0.3514], ["H", 0.6667, 0.6667, 0.3514], ["H", 0.8333, 0.0, 0.3514], ["H", 0.6667, 0.1667, 0.3514], ["H", 0.8333, 0.5, 0.3514], ["H", 0.0, 0.8333, 0.3514], ["H", 0.0, 0.3333, 0.3514], ["Si", 0.0035, 0.5027, 0.9998], ["Si", 0.1609, 0.8354, 0.9991], ["Si", 0.0035, 0.0006, 0.9993], ["Si", 0.1687, 0.3359, 0.9996], ["Si", 0.3347, 0.676, 0.9993], ["Si", 0.3344, 0.1712, 0.9993], ["Si", 0.5023, 0.5063, 0.0], ["Si", 0.6685, 0.8424, 0.0003], ["Si", 0.501, 0.0045, 0.9996], ["Si", 0.6767, 0.338, 0.0003], ["Si", 0.8334, 0.6647, 0.0035], ["Si", 0.8396, 0.1713, 0.9994], ["C", 0.1677, 0.6728, 0.0136], ["C", 0.3315, 0.0019, 0.0128], ["C", 0.1676, 0.1687, 0.0137], ["C", 0.3346, 0.5053, 0.0132], ["C", 0.5012, 0.8387, 0.0143], ["C", 0.5039, 0.3378, 0.013], ["C", 0.667, 0.6718, 0.0142], ["C", 0.8387, 0.0038, 0.0137], ["C", 0.6696, 0.1682, 0.014], ["C", 0.8379, 0.5013, 0.0159], ["C", 0.9997, 0.8355, 0.0148], ["C", 0.0042, 0.337, 0.014], ["Si", 0.1668, 0.6681, 0.0563], ["Si", 0.3328, 0.0, 0.0561], ["Si", 0.1665, 0.1669, 0.0564], ["Si", 0.3334, 0.501, 0.0562], ["Si", 0.5001, 0.8343, 0.0566], ["Si", 0.5006, 0.334, 0.0561], ["Si", 0.6661, 0.6675, 0.0568], ["Si", 0.8346, 0.0007, 0.0564], ["Si", 0.6672, 0.1667, 0.0564], ["Si", 0.8342, 0.4995, 0.0574], ["Si", 0.0005, 0.8342, 0.057], ["Si", 0.0007, 0.3339, 0.0564], ["C", 0.1667, 0.5, 0.0706], ["C", 0.3333, 0.8333, 0.0706], ["C", 0.1667, 1.0, 0.0706], ["C", 0.3333, 0.3333, 0.0706], ["C", 0.5, 0.6667, 0.0706], ["C", 0.5, 0.1667, 0.0706], ["C", 0.6667, 0.5, 0.0706], ["C", 0.8333, 0.8333, 0.0706], ["C", 0.6667, 1.0, 0.0706], ["C", 0.8333, 0.3333, 0.0706], ["C", 0.0, 0.6667, 0.0706], ["C", 0.0, 0.1667, 0.0706], ["Si", 0.1667, 0.5, 0.1132], ["Si", 0.3333, 0.8333, 0.1132], ["Si", 0.1667, 1.0, 0.1132], ["Si", 0.3333, 0.3333, 0.1132], ["Si", 0.5, 0.6667, 0.1132], ["Si", 0.5, 0.1667, 0.1132], ["Si", 0.6667, 0.5, 0.1132], ["Si", 0.8333, 0.8333, 0.1132], ["Si", 0.6667, 1.0, 0.1132], ["Si", 0.8333, 0.3333, 0.1132], ["Si", 0.0, 0.6667, 0.1132], ["Si", 0.0, 0.1667, 0.1132], ["C", 0.1667, 0.6667, 0.1274], ["C", 0.3333, 0.0, 0.1274], ["C", 0.1667, 0.1667, 0.1274], ["C", 0.3333, 0.5, 0.1274], ["C", 0.5, 0.8333, 0.1274], ["C", 0.5, 0.3333, 0.1274], ["C", 0.6667, 0.6667, 0.1274], ["C", 0.8333, 0.0, 0.1274], ["C", 0.6667, 0.1667, 0.1274], ["C", 0.8333, 0.5, 0.1274], ["C", 0.0, 0.8333, 0.1274], ["C", 0.0, 0.3333, 0.1274], ["Si", 0.1667, 0.6667, 0.1698], ["Si", 0.3333, 0.0, 0.1698], ["Si", 0.1667, 0.1667, 0.1698], ["Si", 0.3333, 0.5, 0.1698], ["Si", 0.5, 0.8333, 0.1698], ["Si", 0.5, 0.3333, 0.1698], ["Si", 0.6667, 0.6667, 0.1698], ["Si", 0.8333, 0.0, 0.1698], ["Si", 0.6667, 0.1667, 0.1698], ["Si", 0.8333, 0.5, 0.1698], ["Si", 0.0, 0.8333, 0.1698], ["Si", 0.0, 0.3333, 0.1698], ["C", 1.0, 0.5, 0.1838], ["C", 0.1667, 0.8333, 0.1838], ["C", 0.0, 0.0, 0.1838], ["C", 0.1667, 0.3333, 0.1838], ["C", 0.3333, 0.6667, 0.1838], ["C", 0.3333, 0.1667, 0.1838], ["C", 0.5, 0.5, 0.1838], ["C", 0.6667, 0.8333, 0.1838], ["C", 0.5, 1.0, 0.1838], ["C", 0.6667, 0.3333, 0.1838], ["C", 0.8333, 0.6667, 0.1838], ["C", 0.8333, 0.1667, 0.1838], ["Si", 1.0, 0.5, 0.2264], ["Si", 0.1667, 0.8333, 0.2264], ["Si", 0.0, 0.0, 0.2264], ["Si", 0.1667, 0.3333, 0.2264], ["Si", 0.3333, 0.6667, 0.2264], ["Si", 0.3333, 0.1667, 0.2264], ["Si", 0.5, 0.5, 0.2264], ["Si", 0.6667, 0.8333, 0.2264], ["Si", 0.5, 1.0, 0.2264], ["Si", 0.6667, 0.3333, 0.2264], ["Si", 0.8333, 0.6667, 0.2264], ["Si", 0.8333, 0.1667, 0.2264], ["C", 0.1667, 0.6667, 0.2406], ["C", 0.3333, 0.0, 0.2406], ["C", 0.1667, 0.1667, 0.2406], ["C", 0.3333, 0.5, 0.2406], ["C", 0.5, 0.8333, 0.2406], ["C", 0.5, 0.3333, 0.2406], ["C", 0.6667, 0.6667, 0.2406], ["C", 0.8333, 0.0, 0.2406], ["C", 0.6667, 0.1667, 0.2406], ["C", 0.8333, 0.5, 0.2406], ["C", 0.0, 0.8333, 0.2406], ["C", 0.0, 0.3333, 0.2406], ["H", 0.1667, 0.6667, 0.2646], ["H", 0.3333, 0.0, 0.2646], ["H", 0.1667, 0.1667, 0.2646], ["H", 0.3333, 0.5, 0.2646], ["H", 0.5, 0.8333, 0.2646], ["H", 0.5, 0.3333, 0.2646], ["H", 0.6667, 0.6667, 0.2646], ["H", 0.8333, 0.0, 0.2646], ["H", 0.6667, 0.1667, 0.2646], ["H", 0.8333, 0.5, 0.2646], ["H", 0.0, 0.8333, 0.2646], ["H", 0.0, 0.3333, 0.2646], ["O", 0.3767, 0.3543, 0.9071], ["Tm", 0.6831, 0.0543, 0.9335], ["Tm", 0.3309, 0.9218, 0.926], ["O", 0.1654, 0.8073, 0.6493], ["Tm", 0.603, 0.1477, 0.74], ["O", 0.9296, 0.1572, 0.7766], ["O", 0.5078, 0.5166, 0.9621], ["Tm", 0.0917, 0.2103, 0.7413], ["O", 0.6687, 0.8378, 0.6567], ["O", 0.1581, 0.4046, 0.7154], ["O", 0.1684, 0.9941, 0.9187], ["O", 0.4446, 0.6562, 0.7142], ["B", 0.4344, 0.9059, 0.8545], ["Tm", 0.8308, 0.6437, 0.7572], ["Tm", 0.9256, 0.5866, 0.9327], ["O", 0.3144, 0.8855, 0.8726], ["O", 0.0621, 0.8817, 0.8456], ["Tm", 0.6537, 0.2359, 0.8249], ["O", 0.5333, 0.0362, 0.8447], ["O", 0.1597, 0.3346, 0.6532], ["O", 0.0747, 0.8832, 0.702], ["O", 0.8468, 0.1681, 0.9633], ["Tm", 0.2135, 0.9135, 0.7395], ["Tm", 0.1676, 0.191, 0.9263], ["O", 0.8095, 0.2955, 0.7164], ["O", 0.4968, 0.865, 0.9093], ["O", 0.9355, 0.8044, 0.9232], ["B", 0.3735, 0.0862, 0.7954], ["O", 0.6216, 0.3364, 0.6539], ["O", 0.854, 0.5877, 0.8152], ["O", 0.7761, 0.76, 0.727], ["B", 0.6361, 0.2284, 0.8908], ["O", 0.4077, 0.1008, 0.7087], ["O", 0.9961, 0.113, 0.8926], ["O", 0.7444, 0.694, 0.8479], ["Tm", 0.243, 0.0036, 0.6701], ["O", 0.7143, 0.8615, 0.9006], ["O", 0.703, 0.6641, 0.7947], ["O", 0.7024, 0.5263, 0.9136], ["O", 0.1095, 0.5779, 0.7834], ["B", 0.7838, 0.0813, 0.7827], ["O", 0.447, 0.5188, 0.8387], ["O", 0.6206, 0.314, 0.869], ["O", 0.7124, 0.1609, 0.7829], ["O", 0.0084, 0.5079, 0.9637], ["O", 0.1593, 0.4428, 0.9002], ["Tm", 0.5227, 0.3266, 0.9384], ["B", 0.1867, 0.7475, 0.8767], ["O", 0.333, 0.6873, 0.9628], ["Tm", 0.4597, 0.8363, 0.6858], ["O", 0.6951, 0.3469, 0.964], ["B", 0.5646, 0.7932, 0.9011], ["Tm", 0.0204, 0.3663, 0.8005], ["O", 0.7111, 0.9357, 0.7875], ["O", 0.4466, 0.335, 0.6947], ["O", 0.36, 0.2096, 0.6488], ["Tm", 0.0837, 0.7254, 0.8112], ["Tm", 0.7051, 0.7055, 0.9388], ["O", 0.7635, 0.2269, 0.8963], ["Tm", 0.5663, 0.4872, 0.8754], ["B", 0.8117, 0.414, 0.7287], ["O", 0.0227, 0.9942, 0.9614], ["Tm", 0.9617, 0.285, 0.6833], ["O", 0.2089, 0.3756, 0.7761], ["B", 0.0634, 0.9072, 0.9416], ["B", 0.1682, 0.0074, 0.8327], ["O", 0.8304, 0.6541, 0.9673], ["Tm", 0.3384, 0.4822, 0.6829], ["Tm", 0.2598, 0.5872, 0.7485], ["O", 0.8659, 0.2984, 0.8354], ["O", 0.178, 0.3349, 0.9625], ["Tm", 0.5731, 0.7463, 0.8152], ["O", 0.67, 0.8552, 0.9634], ["O", 0.8183, 0.1521, 0.6519], ["O", 0.1494, 0.3776, 0.8377], ["O", 0.4981, 0.0061, 0.9627], ["O", 0.8573, 0.6884, 0.6556], ["O", 0.7031, 0.3957, 0.7481], ["Tm", 0.0182, 0.6643, 0.6829], ["O", 0.1329, 0.7194, 0.9048], ["O", 0.4592, 0.9893, 0.654], ["Tm", 0.6169, 0.8005, 0.745], ["O", 0.3332, 0.1773, 0.9624], ["O", 0.1811, 0.1365, 0.8358], ["O", 0.9208, 0.5532, 0.7235], ["O", 0.5249, 0.1491, 0.9112], ["Tm", 0.3072, 0.333, 0.8128], ["Tm", 0.9756, 0.2851, 0.8744], ["O", 0.2757, 0.1866, 0.7337], ["O", 0.0423, 0.8051, 0.7701], ["O", 0.0429, 0.0043, 0.6513], ["O", 0.2517, 0.7631, 0.7152], ["O", 0.4037, 0.0367, 0.77], ["O", 0.1436, 0.6502, 0.8538], ["O", 0.4481, 0.228, 0.8046], ["O", 0.9483, 0.0985, 0.7063], ["O", 0.3414, 0.6524, 0.654], ["O", 0.5978, 0.9625, 0.7224], ["B", 0.7706, 0.6498, 0.82], ["O", 0.4462, 0.6853, 0.7771], ["Tm", 0.8704, 0.8918, 0.6856], ["Tm", 0.3161, 0.5216, 0.9357], ["Tm", 0.9303, 0.8994, 0.8805], ["O", 0.4424, 0.7842, 0.8474], ["O", 0.4945, 0.4708, 0.6512], ["O", 0.257, 0.9804, 0.8127], ["Tm", 0.2912, 0.5609, 0.8626], ["B", 0.4927, 0.3378, 0.6622], ["B", 0.3804, 0.2139, 0.7134], ["O", 0.1366, 0.8384, 0.9607], ["O", 0.9971, 0.4888, 0.6546], ["O", 0.4914, 0.6419, 0.8993]]}, "structure_after_r2scan": {"lattice_angstrom": [[9.228, 5.328, 0.0], [-9.228, 5.328, 0.0], [0.0, 0.0, 44.483]], "sites_fractional": [["Si", 0.997, 0.4924, 0.6174], ["Si", 0.1632, 0.823, 0.6131], ["Si", 0.0088, 0.9996, 0.6155], ["Si", 0.1619, 0.33, 0.6162], ["Si", 0.3337, 0.6616, 0.6167], ["Si", 0.3368, 0.1757, 0.6116], ["Si", 0.5006, 0.4973, 0.6143], ["Si", 0.6684, 0.8336, 0.6184], ["Si", 0.4928, 0.9987, 0.6173], ["Si", 0.6602, 0.332, 0.6173], ["Si", 0.8375, 0.6686, 0.619], ["Si", 0.8267, 0.1597, 0.616], ["C", 0.1658, 0.6578, 0.6017], ["C", 0.3288, 0.9996, 0.6018], ["C", 0.1671, 0.1688, 0.6007], ["C", 0.3325, 0.4966, 0.6021], ["C", 0.5, 0.8332, 0.6036], ["C", 0.5034, 0.3362, 0.5991], ["C", 0.6685, 0.667, 0.6038], ["C", 0.8356, 0.9964, 0.6028], ["C", 0.6609, 0.1649, 0.603], ["C", 0.8317, 0.4983, 0.6043], ["C", 0.9993, 0.8292, 0.6011], ["C", 0.9954, 0.3284, 0.6021], ["Si", 0.1662, 0.6641, 0.5594], ["Si", 0.3326, 1.0, 0.5591], ["Si", 0.1661, 0.1672, 0.5588], ["Si", 0.3329, 0.4993, 0.5595], ["Si", 0.5004, 0.8335, 0.5603], ["Si", 0.5012, 0.3342, 0.5581], ["Si", 0.6677, 0.6673, 0.5603], ["Si", 0.8336, 0.9988, 0.56], ["Si", 0.6654, 0.1667, 0.5601], ["Si", 0.8329, 0.4997, 0.5606], ["Si", 0.999, 0.8321, 0.5593], ["Si", 0.9991, 0.3327, 0.5597], ["C", 0.1667, 0.5, 0.5454], ["C", 0.3333, 0.8333, 0.5454], ["C", 0.1667, 1.0, 0.5454], ["C", 0.3333, 0.3333, 0.5454], ["C", 0.5, 0.6667, 0.5454], ["C", 0.5, 0.1667, 0.5454], ["C", 0.6667, 0.5, 0.5454], ["C", 0.8333, 0.8333, 0.5454], ["C", 0.6667, 1.0, 0.5454], ["C", 0.8333, 0.3333, 0.5454], ["C", 0.0, 0.6667, 0.5454], ["C", 0.0, 0.1667, 0.5454], ["Si", 0.1667, 0.5, 0.5029], ["Si", 0.3333, 0.8333, 0.5029], ["Si", 0.1667, 1.0, 0.5029], ["Si", 0.3333, 0.3333, 0.5029], ["Si", 0.5, 0.6667, 0.5029], ["Si", 0.5, 0.1667, 0.5029], ["Si", 0.6667, 0.5, 0.5029], ["Si", 0.8333, 0.8333, 0.5029], ["Si", 0.6667, 1.0, 0.5029], ["Si", 0.8333, 0.3333, 0.5029], ["Si", 0.0, 0.6667, 0.5029], ["Si", 0.0, 0.1667, 0.5029], ["C", 0.1667, 0.6667, 0.4887], ["C", 0.3333, 0.0, 0.4887], ["C", 0.1667, 0.1667, 0.4887], ["C", 0.3333, 0.5, 0.4887], ["C", 0.5, 0.8333, 0.4887], ["C", 0.5, 0.3333, 0.4887], ["C", 0.6667, 0.6667, 0.4887], ["C", 0.8333, 0.0, 0.4887], ["C", 0.6667, 0.1667, 0.4887], ["C", 0.8333, 0.5, 0.4887], ["C", 0.0, 0.8333, 0.4887], ["C", 0.0, 0.3333, 0.4887], ["Si", 0.1667, 0.6667, 0.4462], ["Si", 0.3333, 0.0, 0.4462], ["Si", 0.1667, 0.1667, 0.4462], ["Si", 0.3333, 0.5, 0.4462], ["Si", 0.5, 0.8333, 0.4462], ["Si", 0.5, 0.3333, 0.4462], ["Si", 0.6667, 0.6667, 0.4462], ["Si", 0.8333, 0.0, 0.4462], ["Si", 0.6667, 0.1667, 0.4462], ["Si", 0.8333, 0.5, 0.4462], ["Si", 0.0, 0.8333, 0.4462], ["Si", 0.0, 0.3333, 0.4462], ["C", 1.0, 0.5, 0.4322], ["C", 0.1667, 0.8333, 0.4322], ["C", 0.0, 0.0, 0.4322], ["C", 0.1667, 0.3333, 0.4322], ["C", 0.3333, 0.6667, 0.4322], ["C", 0.3333, 0.1667, 0.4322], ["C", 0.5, 0.5, 0.4322], ["C", 0.6667, 0.8333, 0.4322], ["C", 0.5, 1.0, 0.4322], ["C", 0.6667, 0.3333, 0.4322], ["C", 0.8333, 0.6667, 0.4322], ["C", 0.8333, 0.1667, 0.4322], ["Si", 1.0, 0.5, 0.3896], ["Si", 0.1667, 0.8333, 0.3896], ["Si", 0.0, 0.0, 0.3896], ["Si", 0.1667, 0.3333, 0.3896], ["Si", 0.3333, 0.6667, 0.3896], ["Si", 0.3333, 0.1667, 0.3896], ["Si", 0.5, 0.5, 0.3896], ["Si", 0.6667, 0.8333, 0.3896], ["Si", 0.5, 1.0, 0.3896], ["Si", 0.6667, 0.3333, 0.3896], ["Si", 0.8333, 0.6667, 0.3896], ["Si", 0.8333, 0.1667, 0.3896], ["C", 0.1667, 0.6667, 0.3755], ["C", 0.3333, 0.0, 0.3755], ["C", 0.1667, 0.1667, 0.3755], ["C", 0.3333, 0.5, 0.3755], ["C", 0.5, 0.8333, 0.3755], ["C", 0.5, 0.3333, 0.3755], ["C", 0.6667, 0.6667, 0.3755], ["C", 0.8333, 0.0, 0.3755], ["C", 0.6667, 0.1667, 0.3755], ["C", 0.8333, 0.5, 0.3755], ["C", 0.0, 0.8333, 0.3755], ["C", 0.0, 0.3333, 0.3755], ["H", 0.1667, 0.6667, 0.3514], ["H", 0.3333, 0.0, 0.3514], ["H", 0.1667, 0.1667, 0.3514], ["H", 0.3333, 0.5, 0.3514], ["H", 0.5, 0.8333, 0.3514], ["H", 0.5, 0.3333, 0.3514], ["H", 0.6667, 0.6667, 0.3514], ["H", 0.8333, 0.0, 0.3514], ["H", 0.6667, 0.1667, 0.3514], ["H", 0.8333, 0.5, 0.3514], ["H", 0.0, 0.8333, 0.3514], ["H", 0.0, 0.3333, 0.3514], ["Si", 0.0036, 0.5017, 0.0], ["Si", 0.1599, 0.8337, 0.9993], ["Si", 0.0022, 0.9991, 0.9994], ["Si", 0.1671, 0.334, 0.9999], ["Si", 0.3338, 0.6756, 0.9996], ["Si", 0.3325, 0.1688, 0.9994], ["Si", 0.5009, 0.5049, 0.0], ["Si", 0.6677, 0.8417, 0.0004], ["Si", 0.4998, 0.0029, 0.9998], ["Si", 0.677, 0.3374, 0.0001], ["Si", 0.8326, 0.6635, 0.0035], ["Si", 0.8385, 0.17, 0.9995], ["C", 0.167, 0.6718, 0.0138], ["C", 0.3306, 0.0005, 0.0129], ["C", 0.1666, 0.1672, 0.0138], ["C", 0.3336, 0.5043, 0.0132], ["C", 0.5007, 0.8377, 0.0144], ["C", 0.5032, 0.3365, 0.0127], ["C", 0.6662, 0.6708, 0.0141], ["C", 0.8379, 0.0028, 0.0137], ["C", 0.6687, 0.1673, 0.0139], ["C", 0.8375, 0.5004, 0.0159], ["C", 0.9986, 0.8342, 0.0148], ["C", 0.003, 0.3355, 0.0141], ["Si", 0.1667, 0.6679, 0.0563], ["Si", 0.3325, 0.9996, 0.0561], ["Si", 0.1661, 0.1665, 0.0564], ["Si", 0.3332, 0.5009, 0.0562], ["Si", 0.5, 0.8341, 0.0566], ["Si", 0.5006, 0.3338, 0.056], ["Si", 0.666, 0.6674, 0.0567], ["Si", 0.8346, 0.0005, 0.0563], ["Si", 0.6671, 0.1666, 0.0563], ["Si", 0.8342, 0.4994, 0.0573], ["Si", 0.0003, 0.8339, 0.057], ["Si", 0.0003, 0.3335, 0.0564], ["C", 0.1667, 0.5, 0.0706], ["C", 0.3333, 0.8333, 0.0706], ["C", 0.1667, 1.0, 0.0706], ["C", 0.3333, 0.3333, 0.0706], ["C", 0.5, 0.6667, 0.0706], ["C", 0.5, 0.1667, 0.0706], ["C", 0.6667, 0.5, 0.0706], ["C", 0.8333, 0.8333, 0.0706], ["C", 0.6667, 1.0, 0.0706], ["C", 0.8333, 0.3333, 0.0706], ["C", 0.0, 0.6667, 0.0706], ["C", 0.0, 0.1667, 0.0706], ["Si", 0.1667, 0.5, 0.1132], ["Si", 0.3333, 0.8333, 0.1132], ["Si", 0.1667, 1.0, 0.1132], ["Si", 0.3333, 0.3333, 0.1132], ["Si", 0.5, 0.6667, 0.1132], ["Si", 0.5, 0.1667, 0.1132], ["Si", 0.6667, 0.5, 0.1132], ["Si", 0.8333, 0.8333, 0.1132], ["Si", 0.6667, 1.0, 0.1132], ["Si", 0.8333, 0.3333, 0.1132], ["Si", 0.0, 0.6667, 0.1132], ["Si", 0.0, 0.1667, 0.1132], ["C", 0.1667, 0.6667, 0.1274], ["C", 0.3333, 0.0, 0.1274], ["C", 0.1667, 0.1667, 0.1274], ["C", 0.3333, 0.5, 0.1274], ["C", 0.5, 0.8333, 0.1274], ["C", 0.5, 0.3333, 0.1274], ["C", 0.6667, 0.6667, 0.1274], ["C", 0.8333, 0.0, 0.1274], ["C", 0.6667, 0.1667, 0.1274], ["C", 0.8333, 0.5, 0.1274], ["C", 0.0, 0.8333, 0.1274], ["C", 0.0, 0.3333, 0.1274], ["Si", 0.1667, 0.6667, 0.1698], ["Si", 0.3333, 0.0, 0.1698], ["Si", 0.1667, 0.1667, 0.1698], ["Si", 0.3333, 0.5, 0.1698], ["Si", 0.5, 0.8333, 0.1698], ["Si", 0.5, 0.3333, 0.1698], ["Si", 0.6667, 0.6667, 0.1698], ["Si", 0.8333, 0.0, 0.1698], ["Si", 0.6667, 0.1667, 0.1698], ["Si", 0.8333, 0.5, 0.1698], ["Si", 0.0, 0.8333, 0.1698], ["Si", 0.0, 0.3333, 0.1698], ["C", 1.0, 0.5, 0.1838], ["C", 0.1667, 0.8333, 0.1838], ["C", 0.0, 0.0, 0.1838], ["C", 0.1667, 0.3333, 0.1838], ["C", 0.3333, 0.6667, 0.1838], ["C", 0.3333, 0.1667, 0.1838], ["C", 0.5, 0.5, 0.1838], ["C", 0.6667, 0.8333, 0.1838], ["C", 0.5, 1.0, 0.1838], ["C", 0.6667, 0.3333, 0.1838], ["C", 0.8333, 0.6667, 0.1838], ["C", 0.8333, 0.1667, 0.1838], ["Si", 1.0, 0.5, 0.2264], ["Si", 0.1667, 0.8333, 0.2264], ["Si", 0.0, 0.0, 0.2264], ["Si", 0.1667, 0.3333, 0.2264], ["Si", 0.3333, 0.6667, 0.2264], ["Si", 0.3333, 0.1667, 0.2264], ["Si", 0.5, 0.5, 0.2264], ["Si", 0.6667, 0.8333, 0.2264], ["Si", 0.5, 1.0, 0.2264], ["Si", 0.6667, 0.3333, 0.2264], ["Si", 0.8333, 0.6667, 0.2264], ["Si", 0.8333, 0.1667, 0.2264], ["C", 0.1667, 0.6667, 0.2406], ["C", 0.3333, 0.0, 0.2406], ["C", 0.1667, 0.1667, 0.2406], ["C", 0.3333, 0.5, 0.2406], ["C", 0.5, 0.8333, 0.2406], ["C", 0.5, 0.3333, 0.2406], ["C", 0.6667, 0.6667, 0.2406], ["C", 0.8333, 0.0, 0.2406], ["C", 0.6667, 0.1667, 0.2406], ["C", 0.8333, 0.5, 0.2406], ["C", 0.0, 0.8333, 0.2406], ["C", 0.0, 0.3333, 0.2406], ["H", 0.1667, 0.6667, 0.2646], ["H", 0.3333, 0.0, 0.2646], ["H", 0.1667, 0.1667, 0.2646], ["H", 0.3333, 0.5, 0.2646], ["H", 0.5, 0.8333, 0.2646], ["H", 0.5, 0.3333, 0.2646], ["H", 0.6667, 0.6667, 0.2646], ["H", 0.8333, 0.0, 0.2646], ["H", 0.6667, 0.1667, 0.2646], ["H", 0.8333, 0.5, 0.2646], ["H", 0.0, 0.8333, 0.2646], ["H", 0.0, 0.3333, 0.2646], ["O", 0.3733, 0.3477, 0.9073], ["Tm", 0.6789, 0.0464, 0.9341], ["Tm", 0.3255, 0.9155, 0.9265], ["O", 0.1666, 0.8062, 0.6496], ["Tm", 0.5957, 0.1325, 0.7405], ["O", 0.92, 0.1307, 0.7763], ["O", 0.5039, 0.5137, 0.962], ["Tm", 0.0853, 0.1956, 0.7407], ["O", 0.6697, 0.8355, 0.656], ["O", 0.1521, 0.3923, 0.7152], ["O", 0.1634, 0.9885, 0.9183], ["O", 0.4366, 0.6524, 0.7134], ["B", 0.4238, 0.8954, 0.8545], ["Tm", 0.8172, 0.6269, 0.7556], ["Tm", 0.9174, 0.5763, 0.9331], ["O", 0.3042, 0.8754, 0.8726], ["O", 0.0436, 0.8601, 0.845], ["Tm", 0.6437, 0.2266, 0.825], ["O", 0.523, 0.0259, 0.8447], ["O", 0.1556, 0.3308, 0.653], ["O", 0.0751, 0.8817, 0.7023], ["O", 0.8439, 0.1658, 0.9633], ["Tm", 0.2027, 0.8991, 0.7408], ["Tm", 0.1622, 0.1854, 0.9268], ["O", 0.8007, 0.2801, 0.7162], ["O", 0.4916, 0.8583, 0.9092], ["O", 0.932, 0.7974, 0.9234], ["B", 0.361, 0.0682, 0.7963], ["O", 0.6204, 0.3329, 0.6539], ["O", 0.8314, 0.5643, 0.8143], ["O", 0.7677, 0.7503, 0.7262], ["B", 0.6285, 0.2205, 0.8912], ["O", 0.4077, 0.0944, 0.7096], ["O", 0.9864, 0.1039, 0.8936], ["O", 0.727, 0.6801, 0.8457], ["Tm", 0.2471, 0.0032, 0.6704], ["O", 0.7076, 0.8506, 0.8997], ["O", 0.6877, 0.6492, 0.7925], ["O", 0.6957, 0.5216, 0.9134], ["O", 0.0902, 0.556, 0.7837], ["B", 0.7752, 0.0659, 0.7829], ["O", 0.4331, 0.5035, 0.8385], ["O", 0.6137, 0.3053, 0.8692], ["O", 0.7165, 0.1575, 0.7832], ["O", 0.0105, 0.5068, 0.9639], ["O", 0.1525, 0.4301, 0.9008], ["Tm", 0.5184, 0.3216, 0.939], ["B", 0.1785, 0.7371, 0.8771], ["O", 0.3321, 0.6879, 0.963], ["Tm", 0.4939, 0.8409, 0.6812], ["O", 0.6966, 0.3478, 0.9637], ["B", 0.5574, 0.7848, 0.9005], ["Tm", 0.0012, 0.3428, 0.8], ["O", 0.6922, 0.9218, 0.7884], ["O", 0.4433, 0.3284, 0.6951], ["O", 0.3596, 0.208, 0.6487], ["Tm", 0.0634, 0.7036, 0.8114], ["Tm", 0.7006, 0.701, 0.939], ["O", 0.7568, 0.2216, 0.8971], ["Tm", 0.5572, 0.4777, 0.8755], ["B", 0.7965, 0.397, 0.7273], ["O", 0.0199, 0.9908, 0.9614], ["Tm", 0.9576, 0.2787, 0.6826], ["O", 0.1933, 0.3586, 0.7761], ["B", 0.0601, 0.902, 0.9417], ["B", 0.1472, 0.9852, 0.8314], ["O", 0.8268, 0.6498, 0.9673], ["Tm", 0.3338, 0.4755, 0.6826], ["Tm", 0.2453, 0.5742, 0.7483], ["O", 0.854, 0.2831, 0.8364], ["O", 0.1769, 0.3322, 0.9628], ["Tm", 0.5594, 0.7298, 0.8156], ["O", 0.669, 0.8542, 0.9634], ["O", 0.8104, 0.146, 0.6517], ["O", 0.1358, 0.3621, 0.8379], ["O", 0.4961, 0.0034, 0.9628], ["O", 0.8597, 0.6882, 0.6558], ["O", 0.6886, 0.3772, 0.7473], ["Tm", 0.0254, 0.6605, 0.6836], ["O", 0.1289, 0.708, 0.9056], ["O", 0.4613, 0.9878, 0.6537], ["Tm", 0.6055, 0.7842, 0.7454], ["O", 0.3292, 0.1727, 0.9625], ["O", 0.1542, 0.1124, 0.8337], ["O", 0.8991, 0.5366, 0.7209], ["O", 0.5177, 0.1419, 0.9115], ["Tm", 0.2906, 0.3158, 0.8129], ["Tm", 0.9657, 0.2755, 0.8753], ["O", 0.2749, 0.1804, 0.7344], ["O", 0.0266, 0.7861, 0.7701], ["O", 0.0443, 0.0025, 0.6513], ["O", 0.2179, 0.7341, 0.7188], ["O", 0.3984, 0.0222, 0.7712], ["O", 0.1321, 0.6382, 0.8542], ["O", 0.4317, 0.2094, 0.8059], ["O", 0.9435, 0.0904, 0.7051], ["O", 0.3437, 0.6511, 0.6538], ["O", 0.5962, 0.9514, 0.7223], ["B", 0.752, 0.6319, 0.8182], ["O", 0.4319, 0.6683, 0.7773], ["Tm", 0.8733, 0.8825, 0.6852], ["Tm", 0.3108, 0.5196, 0.9364], ["Tm", 0.9253, 0.8927, 0.8811], ["O", 0.4307, 0.7731, 0.8475], ["O", 0.4941, 0.4687, 0.6516], ["O", 0.2399, 0.9602, 0.8122], ["Tm", 0.2791, 0.5477, 0.8627], ["B", 0.4921, 0.3349, 0.6622], ["B", 0.3804, 0.208, 0.7142], ["O", 0.1351, 0.8359, 0.9609], ["O", 0.996, 0.4846, 0.6546], ["O", 0.4816, 0.6333, 0.8988]]}, "definitions": "The barrier for holes is the channel's valence edge less the insulator's, and that for electrons is the insulator's conduction edge less the channel's. By our own rule, the glass's valence edge passes over one filled level for every 20 anions, which in oxides usually puts it 0.2 to 0.7 eV under the highest, and with nitrogen can put it further. Its conduction edge passes over up to as many empty levels that are spread over fewer than ten atoms.", "run_times": ["r²SCAN and HSE06 on the channel's crystal in our DFT code (8 atoms): 8 s on 16 vCPUs (Intel Xeon).", "melt, quench and vibrations of the glass with PET-MAD, 6 runs (100 atoms): 1,548 to 2,704 s each on 4 vCPUs (AMD EPYC).", "r²SCAN relaxation of the glass in our DFT code, 6 runs (100 atoms): 203 to 672 s each on 16 vCPUs (Intel Xeon).", "levels of the glass in our DFT code, once with HSE06 and twice with dielectric-dependent PBE0, 6 runs (100 atoms): 227 to 476 s each on 16 vCPUs (Intel Xeon).", "melt and quench of the insulator on the channel with PET-MAD, 10 runs (280 atoms): 1,419 to 1,628 s each on 16 vCPUs (AMD EPYC).", "r²SCAN relaxation of the stack in our DFT code, 10 runs (376 atoms): 311 to 548 s each on 16 vCPUs (Intel Xeon)."]}